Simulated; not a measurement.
{"formula": "AgAu2Zn6", "space_group": "C2/m", "property": "plasma frequency and Fermi velocity", "method": {"name": "r²SCAN", "program": "The DFT code and BoltzTraP2 26.3.1", "known_error": "In our tests on 28 metals, its plasma frequencies missed the measured ones by 13% in the median and were mostly too high, most of all in the magnets Fe and FeSn, at 1.7 and 2.6 times the measured."}, "notes": ["BoltzTraP2 interpolated the bands from 1145 irreducible k-points. The sums over the Fermi surface are at 300 K, without spin–orbit coupling. The plasma frequency is Drude's, unscreened. All electrons are taken to have one mean free path λ, which isn't calculated. Correlations that make electrons heavier are left out."], "structure": {"cell": {"a": 7.357, "b": 4.611, "c": 8.098, "beta": 96.29}, "sites": [["Ag", "2a", 0, 0, 0], ["Au", "4i", 0.3518, 0, 0.2258], ["Zn", "4i", 0.0109, 0, 0.3389], ["Zn", "4i", 0.3241, 0, 0.8867], ["Zn", "4i", 0.3261, 0, 0.5544]], "relaxed_in": "r²SCAN", "starting_structure": "a calculated one from the Alexandria database"}, "values": {"plasma_frequency_eV": 8.23, "rms_fermi_velocity_1e5_m_per_s": 13.3, "resistivity_times_mean_free_path_1e-16_ohm_m2": 10.0, "lowest_plasma_frequency_eV": 7.74, "highest_plasma_frequency_eV": 8.51, "resistivity_times_mean_free_path_along_best_axis_1e-16_ohm_m2": 9.23, "resistivity_times_mean_free_path_along_worst_axis_1e-16_ohm_m2": 11.4}, "ground_state": {"method": "r²SCAN", "program": "dft", "energy_above_hull_meV_per_atom": 51, "magnetic_order": "none"}, "notes_on_the_results": {"notes": ["The plasma frequency is 8.51 eV along b, 8.41 at 22° from a and 7.74 at 17° from [101], with a root mean square of 8.23. On their own k-mesh, these sums have 0.22 states per eV and atom at the Fermi level.", "The resistivity times λ is 9.23 × 10⁻¹⁶ Ω m² along b, 9.71 at 13° from a and 11.4 at 13° from the normal to the ab plane, with a harmonic mean of 10.0."]}, "run_times": {"this_property": ["r²SCAN single point with band energies, 6 runs (9 atoms, 324 k-points): from 11 s (bands at 152 k-points) to 18 s (bands at 320 k-points) on 16 vCPUs (AMD EPYC), summing to 85 s.", "BoltzTraP2, band interpolation and Boltzmann transport, 3 runs (9 atoms, 7 bands): from 14 s (152 irreducible k-points) to 19 s (1,145 irreducible k-points) on 4 vCPUs (AMD EPYC), summing to 50 s.", "Together these used 26 vCPU-minutes."]}}